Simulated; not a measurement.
{"formula": "C13H18N4O3", "space_group": "C2/c", "property": "electric field gradients and quadrupole couplings", "method": {"name": "r²SCAN+rVV10", "program": "dft", "known_error": "In our tests on 74 crystals, 83 quadrupole couplings of various elements lay typically 10% from the measured ones, and within 25% four times in five, though small ones can be far off."}, "notes": ["The gradients are for atoms at rest. Vzz is the tensor's principal value of largest size. A coupling is the size of eQVzz/h, for the isotope's tabulated quadrupole moment Q (Stone, IAEA, INDC(NDS)-0833, 2021). A site's number counts its element's sites in the structure's order.", "Our tests had no ²H, and no ¹⁴N in a molecule. Where water or a CH₃, NH₃ or NH₄ group turns, a measured coupling is an average, and can be far smaller.", "The remaining notes are on the crystal's structure and ground state.", "In a crystal of molecules, the gap in r²SCAN+rVV10 was typically 35 to 45% narrower than by G₀W₀ in our tests."], "caution": "Some of these results are doubtful; see the notes after them.", "structure": {"cell": {"a": 16.218, "b": 6.914, "c": 11.76, "beta": 93.75}, "sites": [["C", "4e", 0, 0.0869, 0.25], ["C", "8f", 0.0859, 0.0686, 0.4298], ["C", "8f", 0.1589, 0.4166, 0.6306], ["C", "8f", 0.1761, 0.079, 0.4061], ["C", "8f", 0.2022, 0.1647, 0.3073], ["C", "8f", 0.2143, 0.333, 0.7113], ["C", "8f", 0.2363, 0.0012, 0.9813], ["H", "8f", 0.0372, 0.1658, 0.8329], ["H", "8f", 0.0413, 0.466, 0.3361], ["H", "8f", 0.0618, 0.2126, 0.4468], ["H", "8f", 0.079, 0.0179, 1.0063], ["H", "8f", 0.1018, 0.4407, 0.9311], ["H", "8f", 0.0929, 0.4175, 0.6416], ["H", "8f", 0.1571, 0.2288, 0.2462], ["H", "8f", 0.1914, 0.2688, 0.787], ["H", "8f", 0.2187, 0.0703, 0.0592], ["O", "4e", 0, 0.2683, 0.25], ["O", "8f", 0.0559, 0.4122, 0.874], ["N", "8f", 0.0356, 0.0177, 0.8371], ["N", "8f", 0.183, 0.5, 0.0358]], "relaxed_in": "r²SCAN+rVV10", "starting_structure": "a measured one from the Crystallography Open Database"}, "values": {"sites": {"C1": {"Vzz_1e21_V_per_m2": 2.54, "asymmetry": 0.08}, "C2": {"Vzz_1e21_V_per_m2": 2.68, "asymmetry": 0.54}, "C3": {"Vzz_1e21_V_per_m2": 3.16, "asymmetry": 0.7}, "C4": {"Vzz_1e21_V_per_m2": 2.89, "asymmetry": 0.27}, "C5": {"Vzz_1e21_V_per_m2": 3.63, "asymmetry": 0.08}, "C6": {"Vzz_1e21_V_per_m2": 3.14, "asymmetry": 0.05}, "C7": {"Vzz_1e21_V_per_m2": 2.73, "asymmetry": 0.59}, "H1": {"Vzz_1e21_V_per_m2": 2.85, "asymmetry": 0.24, "isotope": "2H", "quadrupole_coupling_size_MHz": 0.197, "highest_NQR_line_MHz": 0.16}, "H2": {"Vzz_1e21_V_per_m2": 3.66, "asymmetry": 0.13, "isotope": "2H", "quadrupole_coupling_size_MHz": 0.253, "highest_NQR_line_MHz": 0.198}, "H3": {"Vzz_1e21_V_per_m2": 2.67, "asymmetry": 0.05, "isotope": "2H", "quadrupole_coupling_size_MHz": 0.185, "highest_NQR_line_MHz": 0.141}, "H4": {"Vzz_1e21_V_per_m2": 2.68, "asymmetry": 0.07, "isotope": "2H", "quadrupole_coupling_size_MHz": 0.185, "highest_NQR_line_MHz": 0.142}, "H5": {"Vzz_1e21_V_per_m2": 3.06, "asymmetry": 0.14, "isotope": "2H", "quadrupole_coupling_size_MHz": 0.211, "highest_NQR_line_MHz": 0.166}, "H6": {"Vzz_1e21_V_per_m2": 2.72, "asymmetry": 0.07, "isotope": "2H", "quadrupole_coupling_size_MHz": 0.188, "highest_NQR_line_MHz": 0.144}, "H7": {"Vzz_1e21_V_per_m2": 2.8, "asymmetry": 0.04, "isotope": "2H", "quadrupole_coupling_size_MHz": 0.194, "highest_NQR_line_MHz": 0.147}, "H8": {"Vzz_1e21_V_per_m2": 2.88, "asymmetry": 0.05, "isotope": "2H", "quadrupole_coupling_size_MHz": 0.199, "highest_NQR_line_MHz": 0.152}, "H9": {"Vzz_1e21_V_per_m2": 2.8, "asymmetry": 0.09, "isotope": "2H", "quadrupole_coupling_size_MHz": 0.194, "highest_NQR_line_MHz": 0.15}, "O1": {"Vzz_1e21_V_per_m2": 12.1, "asymmetry": 0.93, "isotope": "17O", "quadrupole_coupling_size_MHz": 7.52, "highest_NQR_line_MHz": 2.01}, "O2": {"Vzz_1e21_V_per_m2": -13.5, "asymmetry": 0.79, "isotope": "17O", "quadrupole_coupling_size_MHz": 8.34, "highest_NQR_line_MHz": 2.28}, "N1": {"Vzz_1e21_V_per_m2": -9.07, "asymmetry": 0.39, "Vzz_axis": "at 86° to the line to its nearest atom, an H", "isotope": "14N", "quadrupole_coupling_size_MHz": 4.48, "highest_NQR_line_MHz": 3.8}, "N2": {"Vzz_1e21_V_per_m2": -8.91, "asymmetry": 0.3, "Vzz_axis": "at 58° to its shortest bond (to C)", "isotope": "14N", "quadrupole_coupling_size_MHz": 4.4, "highest_NQR_line_MHz": 3.63}}}, "ground_state": {"method": "r²SCAN+rVV10", "program": "dft", "energy_above_hull_meV_per_atom": 150, "magnetic_order": "none"}, "notes_on_the_results": {"notes": ["By Löwdin's projections, N1's p orbital along the axis of Vzz holds 1.66 electrons, and the two across it 1.23 each on average; N2's p orbital along the axis of Vzz holds 1.58 electrons, and the two across it 1.16 each on average. These counts move charge from anions to cations, so they compare only between sites with like neighbours, and to about 0.03 electron. In our tests such counts followed large changes of a gradient, but not always those of about 10%.", "Where the asymmetry is near 1, Vzz's sign and axis say little.", "The remaining notes are on the crystal's structure and ground state.", "Its volume ends 8% smaller than in the measured structure from which it began. The calculation leaves out thermal and zero-point expansion."]}, "run_times": {"this_property": ["r²SCAN+rVV10 single point with electric field gradients (76 atoms, 72 k-points): 35 s on 16 vCPUs (Intel Xeon).", "r²SCAN+rVV10 single point (76 atoms, 72 k-points): 44 s on 16 vCPUs (Intel Xeon).", "Together these used 21 vCPU-minutes."]}}